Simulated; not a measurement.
{"formula": "HfRh2Pt8", "space_group": "C2/m", "property": "orbital make-up of the electronic states", "method": {"name": "r²SCAN, with Löwdin's projections of the states", "program": "our DFT code", "known_error": "In our tests on 61 crystals, our DFT code and VASP agreed within 0.05 eV on a centre and 1 point on a share nine times in ten, but another choice of orbitals often changes a share by 10 to 60% of itself, and typically moves a centre by 0.1 eV, or by 0.3 for an early metal's d and 0.7 for a metal's p."}, "notes": ["Our DFT code projects the states on free atoms' orbitals, made orthogonal by Löwdin's method, and our own script averages over energy, so counts and shares are approximate.", "A shell's centre is the mean energy of the middle 80% of its filled states, over all its element's atoms, and its marks are the means around their 10% and 90% points. Its count includes its share of the bonds, so a formally empty shell has one too.", "Energies are from the Fermi level, and states are counted down to −12 eV, or −17 for Hf 5d. A shell may have gaps between its marks, so its centre is a mean and needn't be a level. Weight in a distant band can pull a mark far out, and the centre too.", "Densities of states are of both spins, and are converged to about 5%, except beside narrow peaks and in dips. Those at the Fermi level are averaged over about 0.1 eV, so beside a steep edge they take in its tail.", "The rest of the states lies in shells that aren't named, such as most elements' outer s, or in no orbital, as between the atoms. Most metals' empty p shells aren't projected on, so their neighbours' counts and shares take in part of that weight.", "These states are calculated without spin–orbit coupling, which would split Hf 5d and Pt 5d.", "The remaining notes are on the crystal's structure and ground state.", "The magnetic orders were compared without spin–orbit coupling, which is strong on Rh, and can change which is lowest."], "caution": "The crystal's structure or ground state is in some doubt; see the notes after the results.", "structure": {"cell": {"a": 14.238, "b": 3.931, "c": 6.27, "beta": 105.42}, "sites": [["Hf", "2a", 0, 0, 0], ["Rh", "4i", 0.2766, 0, 0.3714], ["Pt", "4i", 0.0938, 0, 0.4468], ["Pt", "4i", 0.1834, 0, 0.9148], ["Pt", "4i", 0.3641, 0, 0.8161], ["Pt", "4i", 0.4528, 0, 0.2742]], "relaxed_in": "r²SCAN", "starting_structure": "a calculated one from the Alexandria database"}, "values": {"filled_shells": {"Hf 5d": {"electrons_per_atom": 2.9, "centre_eV": -3.86, "lower_mark_eV": -6.5, "upper_mark_eV": -1.1}, "Rh 4d": {"electrons_per_atom": 8.2, "centre_eV": -2.59, "lower_mark_eV": -5.5, "upper_mark_eV": -0.4}, "Pt 5d": {"electrons_per_atom": 8.9, "centre_eV": -3.55, "lower_mark_eV": -6.0, "upper_mark_eV": -0.9}}, "states_at_the_fermi_level_per_eV_per_atom": 1.04, "mean_states_per_eV_per_atom_in_ranges_from_the_fermi_level": {"−1.5 to 0 eV": 1.12, "−0.3 to 0 eV": 1.13, "0 to 0.3 eV": 0.99, "0 to 1.5 eV": 0.58}, "shares_at_the_fermi_level_percent": {"Pt 5d": 62, "Rh 4d": 30, "Hf 5d": 2, "the rest": 6}, "states_at_the_fermi_level_per_eV_per_atom_of_its_element": {"Hf 5d": 0.2, "Rh 4d": 1.71, "Pt 5d": 0.89}}, "ground_state": {"method": "r²SCAN", "program": "our DFT code", "energy_above_hull_meV_per_atom": 41, "magnetic_order": "ferromagnetic"}, "notes_on_the_results": {"notes": ["Within 1.5 eV of the Fermi level the density of states, per eV and atom and averaged over about 0.1 eV, is highest (1.23) at the lower end of that range. Within 1.5 eV of the Fermi level it is lowest (0.38) at +1.00 eV.", "The remaining notes are on the crystal's structure and ground state.", "DFT often gives a metal weak moments that the real one lacks, so this one's may not be real."]}, "run_times": {"this_property": ["Our DFT code, r²SCAN single point with density of states (11 atoms, 486 k-points, 3,179-point k-mesh for the density of states, spin-polarised): 2.1 min on 16 vCPUs (AMD EPYC)."]}}